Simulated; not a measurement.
{"formula": "TmCuSb2", "space_group": "P4/nmm", "property": "orbital make-up of the electronic states", "method": {"name": "r²SCAN, with Löwdin's projections of the states", "program": "our DFT code", "known_error": "In our tests on 61 crystals, our DFT code and VASP agreed within 0.05 eV on a centre and 1 point on a share nine times in ten, but another choice of orbitals often changes a share by 10 to 60% of itself, and typically moves a centre by 0.1 eV, or by 0.3 for an early metal's d and 0.7 for a metal's p."}, "notes": ["Our DFT code projects the states on free atoms' orbitals, made orthogonal by Löwdin's method, and our own script averages over energy, so counts and shares are approximate.", "A shell's centre is the mean energy of the middle 80% of its filled states, over all its element's atoms, and its marks are the means around their 10% and 90% points. Its count includes its share of the bonds, so a formally empty shell has one too.", "Energies are from the Fermi level, and states are counted down to −12 eV, or −17 for Tm 5d, Sb 5s and Sb 5p. A shell may have gaps between its marks, so its centre is a mean and needn't be a level. Weight in a distant band can pull a mark far out, and the centre too.", "Densities of states are of both spins, and are converged to about 5%, except beside narrow peaks and in dips. Those at the Fermi level are averaged over about 0.1 eV, so beside a steep edge they take in its tail.", "The rest of the states lies in shells that aren't named, such as most elements' outer s, or in no orbital, as between the atoms. Most metals' empty p shells aren't projected on, so their neighbours' counts and shares take in part of that weight.", "The d shell of Tm is wide enough to take in part of the neighbours' states, so its weight in the filled states and at the Fermi level can be too high.", "These states are calculated without spin–orbit coupling, which would split Sb 5p.", "The remaining notes are on the crystal's structure and ground state.", "Tm is calculated as trivalent, with its 4f electrons held in the core, so their moment and levels are left out. Its PAW file is pslibrary's, regenerated with an added f projector that was set by agreement with VASP.", "The ground state's values with spin–orbit coupling are our DFT code's without it, plus the changes that VASP finds in r²SCAN, since our DFT code can't add it with our PAW files that hold 4f electrons in the core."], "values": {"filled_shells": {"Tm 5d": {"electrons_per_atom": 2.3, "centre_eV": -3.08, "lower_mark_eV": null, "upper_mark_eV": -0.7}, "Cu 3d": {"electrons_per_atom": 9.8, "centre_eV": -3.29, "lower_mark_eV": -4.2, "upper_mark_eV": -2.2}, "Sb 5s": {"electrons_per_atom": 1.6, "centre_eV": -9.77, "lower_mark_eV": -11.7, "upper_mark_eV": -4.6}, "Sb 5p": {"electrons_per_atom": 3.6, "centre_eV": -3.38, "lower_mark_eV": -6.5, "upper_mark_eV": -0.9}}, "states_at_the_fermi_level_per_eV_per_atom": 0.3, "mean_states_per_eV_per_atom_in_ranges_from_the_fermi_level": {"−1.5 to 0 eV": 0.42, "−0.3 to 0 eV": 0.29, "0 to 0.3 eV": 0.22, "0 to 1.5 eV": 0.2}, "shares_at_the_fermi_level_percent": {"Sb 5p": 61, "Tm 5d": 20, "Cu 3d": 8, "Sb 5s": 5, "the rest": 6}, "states_at_the_fermi_level_per_eV_per_atom_of_its_element": {"Tm 5d": 0.24, "Cu 3d": 0.094, "Sb 5s": 0.029, "Sb 5p": 0.36}}, "structure": {"origin_choice": 2, "cell": {"a": 4.23, "c": 9.919}, "sites": [["Tm", "2c", 0.25, 0.25, 0.252], ["Cu", "2a", 0.75, 0.25, 0], ["Sb", "2b", 0.75, 0.25, 0.5], ["Sb", "2c", 0.25, 0.25, 0.8384]], "relaxed_in": "r²SCAN", "starting_structure": "a calculated one from the Materials Project"}, "ground_state": {"method": "r²SCAN", "program": "our DFT code", "energy_above_hull_meV_per_atom": 16, "magnetic_order_without_4f_moments": "none"}, "notes_on_the_results": {"notes": ["Part of Tm 5d lies far down, among the s bands, which pull its lower mark down to −8.8 eV, so that isn't given as a value.", "Within 1.5 eV of the Fermi level the density of states, per eV and atom and averaged over about 0.1 eV, is highest (0.60) at −0.95 eV. Within 1.5 eV of the Fermi level it is lowest (0.12) at +0.40 eV."]}, "run_times": {"this_property": ["Our DFT code, r²SCAN single point with density of states (8 atoms, 324 k-points, 1,792-point k-mesh for the density of states): 17 s on 16 vCPUs (AMD EPYC)."]}}